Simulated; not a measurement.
{"formula": "K2Cu3P4O12F4", "space_group": "P2_1/c", "property": "Bader charges", "method": {"name": "r²SCAN+U (U = 3 eV on Cu), with Bader's analysis of the density", "program": "our DFT code", "known_error": "In our tests on over 100 crystals, our DFT code's and VASP's mean charges of an element differed by 0.01 e in the median, and by about 0.3 e at most, in perchlorates, where our DFT code's match a calculation with all the electrons."}, "notes": ["A Bader charge is not an oxidation state: in a salt it's usually smaller, and in an alloy it also counts how the atoms share the space.", "Our own script averages the atoms' charges, and gives any maximum of the density on a bond between two like atoms of a non-metal or metalloid to those atoms.", "The remaining notes are on the crystal's structure and ground state.", "In our tests on ten oxides and oxychlorides of divalent Cu, the gap in r²SCAN with a U missed measured ones by 0.4 eV on average, and was from 1.0 too narrow to 0.4 too wide.", "r²SCAN+U can choose the wrong magnetic order, or give one to a crystal that really has none."], "caution": "The crystal's structure or ground state is in some doubt; see the notes after the results.", "values": {"mean_charges_e": {"K": 0.91, "Cu": 1.33, "P": 3.88, "O": -1.5, "F": -0.84}, "mean_basin_volumes_Å3": {"K": 19.0, "Cu": 10.3, "P": 2.8, "O": 15.0, "F": 15.0}}, "structure": {"cell": {"a": 11.337, "b": 5.119, "c": 13.83, "beta": 127.21}, "sites": [["K", "4e", 0.3096, 0.0241, 0.9712], ["Cu", "2a", 0, 0, 0], ["Cu", "4e", 0.2831, 0.5117, 0.1742], ["P", "4e", 0.0253, 0.5043, 0.8893], ["P", "4e", 0.4318, 0.0137, 0.3147], ["O", "4e", 0.0712, 0.7155, 0.4313], ["O", "4e", 0.1023, 0.1871, 0.497], ["O", "4e", 0.1374, 0.5493, 0.2042], ["O", "4e", 0.3192, 0.5961, 0.6889], ["O", "4e", 0.4085, 0.2026, 0.829], ["O", "4e", 0.4073, 0.0564, 0.6261], ["F", "4e", 0.0976, 0.0569, 0.3248], ["F", "4e", 0.4046, 0.641, 0.8994]], "relaxed_in": "r²SCAN+U (U = 3 eV on Cu)", "starting_structure": "a measured one from the Crystallography Open Database"}, "ground_state": {"method": "r²SCAN+U", "program": "our DFT code", "energy_above_hull_meV_per_atom": 0, "magnetic_order": "ferrimagnetic", "kind_of_order_is_decided_in_this_method": false}, "notes_on_the_results": {"notes": ["The remaining notes are on the crystal's structure and ground state.", "The magnetic order is undecided, since the lowest states are too close to rank with confidence.", "The gap depends on the order: in r²SCAN+U and on the same k-points, another state, with opposed spins and no net moment, has a gap that is 0.19 eV wider."]}, "run_times": {"this_property": ["Our DFT code, r²SCAN+U single point with Bader charges (50 atoms, 72 k-points, spin-polarised): 2.6 min on 16 vCPUs (AMD EPYC)."]}}